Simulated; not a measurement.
{"formula": "Sr6ScRu2O12", "space_group": "C2/m", "property": "relaxed structure and formation energy", "method": {"name": "r²SCAN", "program": "dft", "known_error": "On oxides and halides in our tests, it missed measured formation enthalpies by 0.07 eV per atom and volumes by 1% on average. Its competing phases and elements may have used any of our builds. Put on one zero, their energies agreed within 0.13 meV per atom in nine of ten, but about one magnetic run in fifty ended in another state."}, "notes": ["A learned potential took the relaxation's first steps, and DFT finished it. No distortion of lower symmetry was looked for, except any that an order of spins or orbitals brings, so the crystal may be unstable against one.", "The hull is built from a list of measured and predicted phases of these elements, in the same method. Most of those were relaxed by a learned potential and then loosely by DFT, which in a few left the potential's cell as it was.", "In our tests the cohesive energies of 22 transition metals missed by 0.4 eV per atom on average, and a compound carries its elements' errors in proportion.", "The states at the Fermi level are averaged over about 0.1 eV.", "A label such as Sr1 counts that element's sites, in the structure's order.", "The formation energy is relative to fcc Sr (ferromagnetic in r²SCAN, unlike the real metal; the moments lower that metal by about 8 meV per Sr atom), hcp Sc (ferromagnetic in r²SCAN, unlike the real metal; the moments lower that metal by about 40 meV per Sc atom), hcp Ru and O₂ molecules.", "Our list of phases has no other structure of this formula, so none was compared.", "Without a U, r²SCAN can turn an insulating oxide or halide with moments into a metal.", "The calculation leaves out spin–orbit coupling, which is strong on Ru, and can change or remove the moments, and with them the order and any gap.", "r²SCAN can give a metal moments that are too large, or that the real one lacks, and can choose the wrong order."], "caution": "Some of these results are doubtful; see the notes after them.", "structure": {"cell": {"a": 16.791, "b": 5.599, "c": 6.883, "beta": 113.98}, "sites": [["Sr", "4i", 0.118, 0, 0.7122], ["Sr", "4i", 0.2124, 0, 0.2888], ["Sr", "4i", 0.4508, 0, 0.7108], ["Sc", "2a", 0, 0, 0], ["Ru", "4i", 0.3328, 0, 0.0015], ["O", "4e", 0.25, 0.25, 0], ["O", "4i", 0.0587, 0, 0.3334], ["O", "4i", 0.2805, 0, 0.6835], ["O", "4i", 0.3839, 0, 0.3171], ["O", "8j", 0.0855, 0.2583, -0.0025]], "relaxed_in": "r²SCAN", "before_relaxation": {"source": "a guess, made by putting other elements into another crystal's structure, and relaxing or resizing it with learned potentials", "space_group": "C2/m", "cell": {"a": 16.558, "b": 5.52, "c": 6.943, "beta": 113.39}, "sites": [["Sr", "4i", 0.1156, 0, 0.706], ["Sr", "4i", 0.2132, 0, 0.2956], ["Sr", "4i", 0.4513, 0, 0.7088], ["Sc", "2a", 0, 0, 0], ["Ru", "4i", 0.3292, 0, 0.0002], ["O", "4e", 0.25, 0.25, 0], ["O", "4i", 0.0554, 0, 0.3297], ["O", "4i", 0.2788, 0, 0.6784], ["O", "4i", 0.3852, 0, 0.3206], ["O", "8j", 0.0875, 0.2598, 0.0003]]}}, "values": {"formation_energy_eV_per_atom": -2.682, "energy_above_hull_meV_per_atom": 0, "cohesive_energy_eV_per_atom": 5.61, "band_gap_eV": 0.0, "states_at_fermi_level_per_eV_per_atom": 0.25, "unenhanced_sommerfeld_coefficient_mJ_per_K2_per_mol_of_atoms": 0.58, "density_g_per_cm3": 5.42, "volume_Å3_per_atom": 14.08, "magnetic_order": "ferromagnetic", "kind_of_order_is_decided_in_this_method": false, "net_moment_μB_per_formula_unit": 5.0, "dimensions_of_bonding": 3, "is_polar": false, "nearest_neighbours_Å": {"Ru–O": 1.92, "Sc–O": 2.04, "Sr–O": 2.38}, "neighbours": {"Sr1, Sr2 and Sr3": "9 O at 2.38 to 2.86 Å", "Sc": "6 O (4 at 2.04 and 2 at 2.10 Å) [ScO₆ octahedron]", "Ru": "6 O at 1.92 to 2.00 Å [RuO₆ octahedron]", "O1": "2 Ru at 1.97 Å (180° apart) and 4 Sr (2 at 2.69 and 2 at 2.71 Å)", "O2": "1 Sc at 2.10 Å and 5 Sr (1 at 2.38 and 4 at 2.72 to 2.85 Å)", "O3 and O4": "1 Ru at 1.98 to 2.00 Å and 5 Sr (1 at 2.48 and 4 at 2.79 to 2.86 Å)", "O5": "1 Ru at 1.92 Å, 1 Sc at 2.04 Å (Ru–O–Sc 179°) and 4 Sr (1 at 2.67, 1 at 2.68 and 2 at 2.69 Å)"}, "shortest_distances_of_other_pairs_Å": {"Sr–Sc": 3.3, "Sr–Ru": 3.33, "Sr–Sr": 3.63, "Ru–Ru": 3.94, "Sc–Ru": 3.97}, "lowest_mixture_of_other_formulas": [{"formula": "Sr4RuO6", "space_group": "R-3c", "share_of_atoms": 0.524, "formation_energy_eV_per_atom": -2.584, "structure_is_from": "Alexandria"}, {"formula": "Sr2ScRuO6", "space_group": "C2/m", "share_of_atoms": 0.476, "formation_energy_eV_per_atom": -2.773, "structure_is_from": "OQMD"}], "energy_above_that_mixture_meV_per_atom": -8}, "notes_on_the_results": {"notes": ["Through its 9 O, Sr1 shares faces with 5 Sr, 1 Sc and 3 Ru, edges with 4 Sr, and corners with 8 Sr and 1 Sc. Through its 9 O, Sr2 shares faces with 5 Sr, 1 Sc and 3 Ru, edges with 4 Sr, and corners with 8 Sr and 1 Ru. Through its 9 O, Sr3 shares faces with 5 Sr, 2 Sc and 2 Ru, edges with 4 Sr, and corners with 8 Sr and 1 Ru. Through its 6 O, Sc shares faces with 8 Sr, and corners with 2 Sr and 4 Ru. Through its 6 O, Ru shares faces with 8 Sr, and corners with 2 Sr, 2 Sc and 2 Ru (Ru–O–Ru 180°).", "The relaxed crystal is itself among the listed phases, one built by analogy with a form of Sr₆ZnRu₂O₁₂.", "The magnetic order is undecided, since the lowest states are too close to rank with confidence."]}, "run_times": {"relaxation_and_ground_state": ["The learned potential PET-MAD, first guess at the structure, which DFT may not use (21 atoms): 14 s on 4 vCPUs (Intel Xeon).", "r²SCAN single point (21 atoms, 32 k-points, spin-polarised): 30 s on 4 vCPUs (AMD EPYC).", "r²SCAN single point, 21 runs: from 7 s (21 atoms, 100 k-points, light settings) to 8.2 min (84 atoms, 120 k-points, spin-polarised) on 16 vCPUs (AMD EPYC), summing to 23 min.", "r²SCAN relaxation, 4 runs: from 24 s (21 atoms, 144 k-points, 6 steps) to 7.4 min (84 atoms, 48 k-points, spin-polarised, 9 steps) on 16 vCPUs (AMD EPYC), summing to 9.3 min.", "r²SCAN single point (21 atoms, 100 k-points, spin-polarised, light settings): 52 s on 16 vCPUs (AMD EPYC).", "r²SCAN single point with band energies, 2 runs (21 atoms, 480 k-points, spin-polarised): 47 s (bands at 40 k-points) and 83 s (bands at 216 k-points) on 16 vCPUs (AMD EPYC).", "Together these used 9.4 vCPU-hours."]}}